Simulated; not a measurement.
{"formula": "U3Co4Ge7", "space_group": "I4/mmm", "property": "relaxed structure and formation energy", "method": {"name": "r²SCAN", "program": "dft", "known_error": "On compounds of Pa to Cm in our tests, with or without rVV10, it missed over 50 measured formation enthalpies by 0.07 to 0.08 eV per atom and 147 volumes by 2.2% on average."}, "notes": ["A learned potential took the relaxation's first steps, and DFT finished it. No distortion of lower symmetry was looked for, except any that an order of spins or orbitals brings, so the crystal may be unstable against one.", "The values with spin–orbit coupling rest on a further run, with no atom moved and the spins started along c. All the others leave it out. With Pa to Cm we haven't tested the coupling's effect on the formation energy, which can differ much between functionals.", "The hull is built from a list of measured and predicted phases of these elements, in the same method. Most of those were relaxed by a learned potential and then loosely by DFT, which in a few left the potential's cell as it was.", "In our tests the cohesive energies of 22 transition metals missed by 0.4 eV per atom on average, and a compound carries its elements' errors in proportion.", "In our tests the cohesive energies of Th to Cm missed by up to 1 eV per atom.", "The states at the Fermi level are averaged over about 0.1 eV.", "A label such as U1 counts that element's sites, in the structure's order.", "Our list of phases has no other structure of this formula, so none was compared.", "r²SCAN puts the magnetic metals Cr, Fe and Co too low in energy beside many of their compounds, so one that has been made can seem unstable, most of all where that element is among its competing phases. In our tests, the formation energies of CoSb, Co₂P, Zr₂Co, HfCo₂, FeGe, FeSi and Cr₃Si lay about 0.1 to 0.2 eV per atom above measured ones, but those of Pt's alloys with Cr or Fe (CrPt₃, FePt, FePt₃ and Fe₃Pt) lay about as far below.", "A partly filled 5f shell has several states in r²SCAN, and a calculation can end in one that is up to 0.1 eV per atom above the lowest, with another gap and another ranking of the magnetic orders. In our tests, r²SCAN's volumes for metals with moments on uranium ran from 4% too small to 7% too large.", "The moments on uranium are the spins alone, without the orbital moment, which opposes the spin and is usually as large or larger. The real moments on uranium, and their order, may be quite different, and in many such metals they vanish.", "Uranium has no stable isotope, so this crystal is radioactive.", "DFT can miss strong correlation in the 5f bands of uranium, so the real states at the Fermi level may be quite different.", "r²SCAN can give a metal moments that are too large, or that the real one lacks, and can choose the wrong order."], "structure": {"cell": {"a": 4.161, "c": 27.113}, "sites": [["U", "2a", 0, 0, 0], ["U", "4e", 0, 0, 0.3267], ["Co", "4d", 0, 0.5, 0.25], ["Co", "4e", 0, 0, 0.1171], ["Ge", "2b", 0, 0, 0.5], ["Ge", "4e", 0, 0, 0.2035], ["Ge", "8g", 0, 0.5, 0.0821]], "relaxed_in": "r²SCAN", "before_relaxation": {"source": "a calculated one from the Materials Project", "space_group": "I4/mmm", "cell": {"a": 4.138, "c": 27.156}, "sites": [["U", "2a", 0, 0, 0], ["U", "4e", 0, 0, 0.3266], ["Co", "4d", 0, 0.5, 0.25], ["Co", "4e", 0, 0, 0.1177], ["Ge", "2b", 0, 0, 0.5], ["Ge", "4e", 0, 0, 0.2032], ["Ge", "8g", 0, 0.5, 0.0808]]}}, "values": {"formation_energy_eV_per_atom": -0.367, "energy_above_hull_meV_per_atom": 21, "cohesive_energy_eV_per_atom": 4.83, "band_gap_eV": 0.0, "states_at_fermi_level_per_eV_per_atom": 0.72, "unenhanced_sommerfeld_coefficient_mJ_per_K2_per_mol_of_atoms": 1.71, "density_g_per_cm3": 10.32, "volume_Å3_per_atom": 16.76, "magnetic_order": "ferrimagnetic", "kind_of_order_is_decided_in_this_method": true, "net_moment_μB_per_formula_unit": 1.5, "formation_energy_with_spin_orbit_eV_per_atom": -0.377, "band_gap_with_spin_orbit_eV": 0.0, "states_at_fermi_level_with_spin_orbit_per_eV_per_atom": 0.82, "dimensions_of_bonding": 3, "is_polar": false, "nearest_neighbours_Å": {"Co–Ge": 2.29, "U–Co": 2.94, "U–Ge": 2.94}, "neighbours": {"U1": "12 Ge (4 at 2.94 and 8 at 3.05 Å) and 2 Co at 3.18 Å", "U2": "8 Co (4 at 2.94 and 4 at 3.31 Å) and 8 Ge (4 at 3.05 and 4 at 3.23 Å) [1 more Ge at 3.34 Å]", "Co1": "4 Ge at 2.43 Å, 4 U at 2.94 Å and 4 Co at 2.94 Å", "Co2": "5 Ge (4 at 2.29 and 1 at 2.34 Å) and 5 U (1 at 3.18 and 4 at 3.31 Å)", "Ge1": "4 U at 2.94 Å and 8 Ge at 3.05 Å [cuboctahedron]", "Ge2": "5 Co (1 at 2.34 and 4 at 2.43 Å) and 4 U at 3.05 Å [1 more U at 3.34 Å]", "Ge3": "2 Co at 2.29 Å (131° apart), 6 Ge (4 at 2.94 and 2 at 3.05 Å) and 4 U (2 at 3.05 and 2 at 3.23 Å)"}, "lowest_mixture_of_other_formulas": [{"formula": "UCo2Ge2", "space_group": "I4/mmm", "share_of_atoms": 0.536, "formation_energy_eV_per_atom": -0.407, "structure_is_from": "the Materials Project"}, {"formula": "U3Co2Ge7", "space_group": "Cmmm", "share_of_atoms": 0.429, "formation_energy_eV_per_atom": -0.397, "structure_is_from": "the Materials Project"}, {"formula": "Ge", "share_of_atoms": 0.036}], "energy_above_that_mixture_meV_per_atom": 21}, "measured": ["The measured direction of the moments is along c, by magnetisation measurements, on a single crystal (Uhlířová et al., Journal of the Physical Society of Japan, 2012)."], "notes_on_the_results": {"notes": ["The formation energy is relative to α-U, ferromagnetic fcc Co (lower in r²SCAN than its usual form) and diamond Ge.", "The relaxed crystal is itself among the listed phases, one from the Materials Project, and the Materials Project or the COD lists a sample in its space group."]}, "run_times": {"relaxation_and_ground_state": ["r²SCAN single point, 10 runs (14 atoms): from 43 s (200 k-points, light settings) to 3.9 min (200 k-points, spin-polarised, light settings) on 4 vCPUs (AMD EPYC), summing to 23 min.", "r²SCAN single point, 10 runs (spin-polarised): from 52 s (14 atoms, 400 k-points) to 3.1 min (28 atoms, 100 k-points, light settings) on 16 vCPUs (AMD EPYC), summing to 20 min.", "r²SCAN relaxation, 2 runs (14 atoms, 243 k-points, spin-polarised): 3.2 min (6 steps) and 3.7 min (10 steps) on 16 vCPUs (AMD EPYC).", "r²SCAN single point with band energies (14 atoms, 400 k-points, bands at 106 k-points, spin-polarised): 92 s on 16 vCPUs (AMD EPYC).", "r²SCAN single point with density of states (14 atoms, 147 k-points, 1,176-point k-mesh for the density of states, spin-polarised): 44 s on 16 vCPUs (AMD EPYC).", "r²SCAN+SOC single point with density of states (14 atoms, 147 k-points, 1,176-point k-mesh for the density of states): 7.6 min on 16 vCPUs (AMD EPYC).", "Together these used 11 vCPU-hours."]}}